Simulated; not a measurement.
{"formula": "CdZnS2", "space_group": "P-4m2", "property": "self-trapping of a carrier as a small polaron", "of": {"carrier": "electron"}, "method": {"name": "r²SCAN supercell at one k-point, searched from several distortions in PBEsol, with the carrier's self-interaction avoided by taking its energy from an orbital of the distorted, neutral cell and its forces from a run with a twentieth of it", "program": "VASP 6.6.1, with our DFT code for the permittivities", "known_error": "In 34 cases in oxides and halides, of which only three were free holes, it agreed with measurement on whether a carrier traps itself."}, "notes": ["A starting distortion around a single atom was calculated for Zn and Cd, and for no other element.", "The remaining notes are on the crystal's structure and ground state.", "The gap in r²SCAN is typically 20 to 30% too narrow, by our tests."], "values": {"trapping_energy_eV": 0.0}, "structure": {"cell": {"a": 3.953, "c": 5.709}, "sites": [["Cd", "1a", 0, 0, 0], ["Zn", "1c", 0.5, 0.5, 0.5], ["S", "2g", 0, 0.5, 0.276]], "relaxed_in": "r²SCAN", "starting_structure": "a calculated one from the Materials Project"}, "ground_state": {"method": "r²SCAN", "program": "our DFT code", "energy_above_hull_meV_per_atom": 20, "magnetic_order": "none"}, "notes_on_the_results": {"notes": ["The supercell has 48 atoms, and its images lie 10.5 Å apart. In that cell, at one k-point, VASP relaxed three starting distortions with PBEsol, in which none bound the electron, and then the likeliest of them with r²SCAN. In r²SCAN, at that k-point, the undistorted cell's lowest empty orbital is 57% on S, 23% on Zn and 20% on Cd, counting only what lies within spheres about the atoms, which would miss much of it if it is s-like.", "No self-trapped electron was found. From the likeliest starting structure it spread through the cell in both functionals, even when the forces that it exerts on the atoms were artificially increased. So the trapping energy is given as 0. A large polaron, wider than the cell, isn't ruled out.", "The remaining notes are on the crystal's structure and ground state.", "Another structure of this formula, one built by analogy in space group I-42d, lies 12 meV per atom below the crystal."]}, "run_times": {"this_property": ["Our DFT code, r²SCAN single point (4 atoms, 96 k-points): 2 s on 4 vCPUs (Intel Xeon).", "Our DFT code, r²SCAN DFPT Γ-point phonons, permittivity and Born charges with their ground state (4 atoms, 150 k-points, 600-point k-mesh for the field's response in a reduced basis): 1.7 min on 4 vCPUs (Intel Xeon).", "pydefect, finite-size charge corrections: 3 s on 4 vCPUs (AMD EPYC)."]}}